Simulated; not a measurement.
{"series": "As vacancy at the dislocations of GaAs", "what_changes": "the dislocation", "about": "These values are gathered from the members' own records, and the series may have further members that aren't given here. A pair of members is compared in the methods that have both. The methods disagree on it if two put it in opposite orders, each by more than any stated margin, and it's otherwise too close to tell if one is within that margin. Signs are counted likewise. A percentage is null where the mean size is within the margin. Agreement between methods doesn't show that they're right.", "quantities": [{"quantity": "the binding energy at the best place found, with the Fermi level at mid-gap unless a note says otherwise, in eV (positive for attraction)", "methods_and_checks": ["Plane-wave PAW DFT, on periodic arrays of dislocations 1 to 4 nm apart. r²SCAN relaxed the structures, and the other methods are single points. This kind of calculation missed its small check against measurements. In Si, r²SCAN binds neutral O 44% and neutral B 90% more strongly than measured, and neutral Au 53% more weakly, though measurements average over sites. A weaker check of sites, mostly against images of nitride alloys, passed with 9 of 10: in eight cases in GaN, AlN and diamond (four from one experiment) r²SCAN puts the solute on the observed side of the core, as its size alone would, and in GaN it picks the dislocation that gathers more Al, but not the one that gathers more Mg. Binding energies in other hosts, and the charge levels, are unchecked."], "members": [{"member": "30° Shockley partial (As core)", "note": "Its charge is −1 at the core and +1 in the perfect crystal. Its record lists doubts.", "r²SCAN": 1.81, "HSE06": 1.73, "dielectric-dependent r²SCAN hybrid": 1.85}, {"member": "30° Shockley partial (Ga core)", "note": "Its charge is +1 at the core and +1 in the perfect crystal. Its record lists doubts.", "r²SCAN": 1.1, "HSE06": 1.14, "dielectric-dependent r²SCAN hybrid": 1.13}, {"member": "90° Shockley partial (As core; double period)", "note": "Its charge is −1 at the core and +1 in the perfect crystal. Its record lists doubts.", "r²SCAN": 2.35, "HSE06": 2.33, "dielectric-dependent r²SCAN hybrid": 2.43}, {"member": "90° Shockley partial (Ga core; double period)", "note": "Its charge is +1 at the core and +1 in the perfect crystal. Its record lists doubts.", "r²SCAN": 1.6, "HSE06": 1.66, "dielectric-dependent r²SCAN hybrid": 1.67}, {"member": "Frank partial of vacancy type (As core)", "note": "Its charge is 0 at the core and −1 in the perfect crystal. Its Fermi level is 58% of the way up the gap. Its record lists doubts.", "r²SCAN": 2.95, "HSE06": 2.88, "dielectric-dependent r²SCAN hybrid": 3.07}, {"member": "Frank partial of vacancy type (Ga core)", "note": "Its charge is −1 at the core and +1 in the perfect crystal. Its record lists doubts.", "r²SCAN": 2.06, "HSE06": 1.97, "dielectric-dependent r²SCAN hybrid": 2.13}, {"member": "Lomer edge dislocation (As core)", "note": "Its charge is −1 at the core and +1 in the perfect crystal. Its Fermi level is 47% of the way up the gap. In r²SCAN the clean cell would itself take up charge at that Fermi level, so the neutral line isn't the true reference there. Its record lists other doubts.", "r²SCAN": 1.66, "HSE06": 1.6, "dielectric-dependent r²SCAN hybrid": 1.69}, {"member": "Lomer edge dislocation (Ga core)", "note": "Its charge is +1 at the core and +1 in the perfect crystal. Its Fermi level is 47% of the way up the gap. In r²SCAN the clean cell would itself take up charge at that Fermi level, so the neutral line isn't the true reference there. Its record lists other doubts.", "r²SCAN": 2.24, "HSE06": 2.31, "dielectric-dependent r²SCAN hybrid": 2.31}, {"member": "perfect screw dislocation (glide set)", "note": "Its charge is −1 at the core and +1 in the perfect crystal.", "r²SCAN": 2.1, "HSE06": 2.06, "dielectric-dependent r²SCAN hybrid": 2.16}, {"member": "perfect 60° dislocation (As core)", "note": "Its charge is +1 at the core and +1 in the perfect crystal. Its record lists doubts.", "r²SCAN": 2.6, "HSE06": 2.62, "dielectric-dependent r²SCAN hybrid": 2.66}, {"member": "perfect 60° dislocation (Ga core)", "note": "Its charge is −1 at the core and +1 in the perfect crystal. Its record lists doubts.", "r²SCAN": 2.0, "HSE06": 2.02, "dielectric-dependent r²SCAN hybrid": 2.03}], "agreement": {"margin": 0.03, "all methods": {"on_each_member's_sign": {"agree": 11, "disagree": 0}, "on_each_pair's_order": {"agree": 51, "disagree": 2, "too_close_to_tell": 2}}, "HSE06 against r²SCAN": {"on_each_member's_sign": {"agree": 11, "disagree": 0}, "on_each_pair's_order": {"agree": 52, "disagree": 2, "too_close_to_tell": 1}, "mean_difference": -0.0136, "mean_absolute_difference_as_percent_of_the_mean_size": 2.5, "mean_absolute_difference_in_changes_between_members_as_percent_of_their_mean_size": 11.7}, "dielectric-dependent r²SCAN hybrid against r²SCAN": {"on_each_member's_sign": {"agree": 11, "disagree": 0}, "on_each_pair's_order": {"agree": 53, "disagree": 0, "too_close_to_tell": 2}, "mean_difference": 0.06, "mean_absolute_difference_as_percent_of_the_mean_size": 2.9, "mean_absolute_difference_in_changes_between_members_as_percent_of_their_mean_size": 5.2}}}]}